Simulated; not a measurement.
{"material": "HfO2 with Mg on 9.38% of the cation sites and compensating vacancies on 4.69% of the O sites, stress-free", "wanted": "its permittivity, stiffness and piezoelectric constants", "series": ["Fluorite oxides with 3 Mg on cation sites and 3 anion vacancies, in a cell of 32 formula units, stress-free: the host changes", "HfO2 with 3 X on cation sites and 3 anion vacancies, in a cell of 32 formula units, stress-free: the element X changes", "HfO2 with n Mg on cation sites and n anion vacancies, in a cell of 32 formula units, stress-free: the number n changes"], "method": "Plane-wave PAW DFT in our DFT code, at 0 K, in a neutral periodic cell of 32 formula units, Hf29Mg3O61, with a smooth cutoff centred at 570 eV (510 in HSE06). Structures were searched with the learned potential PET-MAD, and relaxed on the forces of r²SCAN+rVV10. The cations are in one fixed quasi-random arrangement. Vacancies and guest anions are on the lowest sites that a search of each stress-free phase found. The search for the tetragonal phase leans against forms in which Hf and Zr lose their eighth bond, so such a form can lie lower. The cell's edges are relaxed and its angles held, but for the monoclinic one. Values in r²SCAN, PBEsol, LDA and HSE06 are each relaxed again in that functional, on its own lattice. Gaps are between the last filled and the first empty level on four k-points that include Γ, after a search for lower electronic states. Optical permittivities and Born charges are by perturbation theory, on k-points that our DFT code refines. The ions' harmonic response, the stiffness and the Berry phases are by finite differences on the k-point (¼, ¼, ¼), and in HSE06 on those four points.", "definitions": "Permittivities are relative and at fixed strain, stiffnesses are at fixed field, and piezoelectric constants are the proper ones. All are those of one domain, with no part from moving walls, hopping defects or a change of phase. Axes 1, 2 and 3 are x, y and z, which lie along or near each cell's a, b and c. In the polar phase a is the long axis, and c points along the polarisation as counted from the fluorite structure. The tetragonal phase has a cell like the fluorite's, and its fourfold axis is that of its largest shift, which is usually a. d33f is along c, with the plane across it clamped. A mean is a third of the trace. The effective polar frequency is that at which one vibration with all the Born charges' strength would give the ions' part of the permittivity. The shifts are means along axis 3, for a field or a strain along it, and linearity is tested only there. Coordinations are Hoppe's effective ones.", "known_errors": ["Mean errors of r²SCAN+rVV10 against measurements at room temperature, with marks that were set beforehand: monoclinic and polar fluorites' static permittivity, 17% on 4 values (mark 25%); bulk yttria-stabilised zirconia's static permittivity, 21% on 4 values (mark 20%) and 44% on 1 change with doping, which misses; doped tetragonal and cubic films' static permittivity, 41% on 6 values (mark 25%), which misses; yttria-stabilised zirconia's optical permittivity, 9% on 1 value (mark 10%).", "For HfO2 and its alloys alone, the sizes were off by these amounts: static permittivity −31 to +145% (8 values).", "For ZrO2 and its alloys alone, the sizes were off by these amounts: static permittivity −11 to +27% (6 values); optical permittivity +9% (1 value).", "Laboratories differ by up to about half on these permittivities. Stiffnesses, piezoelectric constants, strained films and uncompensated vacancies weren't checked against measurements.", "Against denser k-meshes, in one or two doped cells, the semilocal permittivities, stiffnesses and e33 moved by 0.2% at most, and the shears' e by under 2%, but the one k-point splits tetragonal HfO2's two equal principal values by up to 6%.", "In 16 polar cells VASP, along our DFT code's patterns of shifts, differed on average by 2.9% in the ions' part of ε33, 3.7% in e33 and 0.6% in C33.", "In 3 doped hafnias, the standard deviation between two or three quasi-random arrangements was 0 to 2% in the monoclinic phase's mean static permittivity, 1 to 5% in the polar one's, 18 to 39% in the tetragonal one's and 7 to 43% in e33.", "In 5 doped zirconias, the standard deviation between two or three quasi-random arrangements was 0 to 1% in the monoclinic phase's mean static permittivity, 1 to 10% in the polar one's, 2 to 7% in the tetragonal one's and 3 to 32% in e33."], "doubts": ["Some of these results are doubtful; see the notes after them."], "phases": {"polar orthorhombic (Pca2₁)": {"mean_static_permittivity": {"r²SCAN+rVV10": 22.0, "r²SCAN": 22.2, "PBEsol": 23.5, "LDA": 24.9, "HSE06": 21.7}, "static_permittivity_11_22_33": {"r²SCAN+rVV10": [18.6, 22.3, 25.0], "r²SCAN": [18.9, 22.8, 24.8], "PBEsol": [20.0, 24.1, 26.4], "LDA": [20.3, 23.9, 30.5], "HSE06": [18.3, 22.1, 24.8]}, "mean_optical_permittivity": {"r²SCAN+rVV10": 4.54, "r²SCAN": 4.51, "PBEsol": 4.92, "LDA": 4.94, "HSE06": 4.24}, "e33_C_per_m2": {"r²SCAN+rVV10": -0.91, "r²SCAN": -0.8, "PBEsol": -0.9, "LDA": -1.23, "HSE06": -0.71}, "e31_C_per_m2": {"r²SCAN+rVV10": -0.11, "r²SCAN": -0.43, "PBEsol": -0.05, "LDA": 1.03, "HSE06": -0.28}, "e32_C_per_m2": {"r²SCAN+rVV10": -0.93, "r²SCAN": -0.89, "PBEsol": -0.93, "LDA": -1.27, "HSE06": -0.79}, "e15_C_per_m2": {"r²SCAN+rVV10": 0.18, "r²SCAN": 0.09, "PBEsol": 0.2, "LDA": 0.71, "HSE06": 0.12}, "e24_C_per_m2": {"r²SCAN+rVV10": 0.86, "r²SCAN": 0.82, "PBEsol": 0.9, "LDA": 1.11, "HSE06": 0.82}, "d33_pm_per_V": {"r²SCAN+rVV10": -2.0, "r²SCAN": -1.5, "PBEsol": -2.2, "LDA": -6.3, "HSE06": -1.3}, "d31_pm_per_V": {"r²SCAN+rVV10": 2.3, "r²SCAN": 0.5, "PBEsol": 2.8, "LDA": 24.5, "HSE06": 1.0}, "d32_pm_per_V": {"r²SCAN+rVV10": -2.5, "r²SCAN": -2.0, "PBEsol": -2.8, "LDA": -12.6, "HSE06": -1.9}, "d15_pm_per_V": {"r²SCAN+rVV10": 3.6, "r²SCAN": 2.0, "PBEsol": 4.3, "LDA": 37.2, "HSE06": 2.6}, "d24_pm_per_V": {"r²SCAN+rVV10": 14.8, "r²SCAN": 13.8, "PBEsol": 16.9, "LDA": 42.1, "HSE06": 14.0}, "d33f_pm_per_V": {"r²SCAN+rVV10": -2.16, "r²SCAN": -1.96, "PBEsol": -2.3, "LDA": -2.98, "HSE06": -1.67}, "C11_C22_C33_GPa": {"r²SCAN+rVV10": [342, 381, 381], "r²SCAN": [331, 377, 379], "PBEsol": [323, 360, 362], "LDA": [336, 380, 379], "HSE06": [323, 380, 382]}, "C23_C13_C12_GPa": {"r²SCAN+rVV10": [125, 108, 138], "r²SCAN": [122, 102, 130], "PBEsol": [120, 106, 132], "LDA": [128, 123, 154], "HSE06": [120, 96, 125]}, "C44_C55_C66_GPa": {"r²SCAN+rVV10": [67, 65, 96], "r²SCAN": [67, 64, 93], "PBEsol": [62, 60, 88], "LDA": [61, 46, 94], "HSE06": [67, 62, 90]}, "Hill_bulk_and_shear_moduli_GPa": {"r²SCAN+rVV10": [203, 90], "r²SCAN": [197, 89], "PBEsol": [193, 83], "LDA": [205, 71], "HSE06": [194, 88]}, "gap_eV": {"r²SCAN+rVV10": 4.14, "r²SCAN": 4.2, "PBEsol": 3.64, "LDA": 3.64, "HSE06": 5.3}, "lattice_constants_A": {"r²SCAN+rVV10": [5.187, 5.02, 5.05], "r²SCAN": [5.204, 5.032, 5.064], "PBEsol": [5.185, 5.021, 5.05], "LDA": [5.134, 4.98, 5.006], "HSE06": [5.202, 5.037, 5.067]}, "what_explains_them_in_r²SCAN+rVV10": {"volume_per_cation_site_A3": 32.87, "density_g_per_cm3": 9.827, "by_element": {"Mg": {"coordination": 5.2, "bond_A": 2.089, "bader_charge_e": 1.76, "mean_born_charge_e": 2.27, "shift_against_O_pm_per_MV_per_cm": 1.02, "shift_against_O_pm_per_percent_of_strain": -0.87}, "Hf": {"coordination": 6.5, "bond_A": 2.12, "bader_charge_e": 2.72, "mean_born_charge_e": 5.1, "shift_against_O_pm_per_MV_per_cm": 0.89, "shift_against_O_pm_per_percent_of_strain": -0.73}, "O": {"coordination": 3.4, "bond_A": 2.118, "bader_charge_e": -1.38, "mean_born_charge_e": -2.54}}, "largest_shear_stress_that_the_held_shape_leaves_GPa": 1.4, "anions'_mean_polar_shift_A": 0.232, "vacancies'_and_guest_anions'_sites": [{"what": "anion vacancy", "bonded_sites": ["Hf", "Hf", "Mg"], "nearest_dopant_A": 2.2, "nearest_vacancy_A": 2.8}, {"what": "anion vacancy", "bonded_sites": ["Hf", "Hf", "Mg"], "nearest_dopant_A": 2.0, "nearest_vacancy_A": 3.0}, {"what": "anion vacancy", "bonded_sites": ["Hf", "Hf", "Mg", "Mg"], "nearest_dopant_A": 2.1, "nearest_vacancy_A": 2.8}], "effective_polar_frequency_per_cm": 291, "ions'_part_of_the_permittivity_33": {"linear": 20.5, "between fields of ±1 MV/cm": 20.6}, "with_the_ions_clamped": {"e33_C_per_m2": 0.49, "C33_GPa": 442}, "ions'_part_of_e33_C_per_m2": {"linear": -1.4, "between strains of ±0.5%": -1.4}}}, "tetragonal (P4₂/nmc)": {"mean_static_permittivity": {"r²SCAN+rVV10": 25.5, "r²SCAN": 28.0, "PBEsol": 27.3, "LDA": 25.6, "HSE06": 28.0}, "static_permittivity's_principal_values": {"r²SCAN+rVV10": [23.5, 24.1, 28.9], "r²SCAN": [24.3, 26.1, 33.8], "PBEsol": [25.0, 26.2, 30.5], "LDA": [23.8, 24.3, 28.6], "HSE06": [23.3, 25.5, 35.1]}, "mean_optical_permittivity": {"r²SCAN+rVV10": 4.57, "r²SCAN": 4.54, "PBEsol": 4.95, "LDA": 4.97, "HSE06": 4.26}, "Hill_bulk_and_shear_moduli_GPa": {"r²SCAN+rVV10": [197, 76]}, "gap_eV": {"r²SCAN+rVV10": 4.81, "r²SCAN": 4.81, "PBEsol": 4.25, "LDA": 4.25, "HSE06": 5.99}, "lattice_constants_A": {"r²SCAN+rVV10": [5.084, 5.069, 5.064], "r²SCAN": [5.101, 5.083, 5.079], "PBEsol": [5.082, 5.069, 5.063], "LDA": [5.035, 5.024, 5.017], "HSE06": [5.103, 5.084, 5.081]}, "share_of_Hf_and_Zr_with_eight_bonds_of_those_that_vacancies_allow": {"r²SCAN+rVV10": 0.33, "r²SCAN": 0.28, "PBEsol": 0.33, "LDA": 0.33, "HSE06": 0.33}, "note": "In r²SCAN+rVV10 it's nearer to the cubic phase than to the tetragonal one.", "what_explains_them_in_r²SCAN+rVV10": {"volume_per_cation_site_A3": 32.62, "density_g_per_cm3": 9.903, "by_element": {"Mg": {"coordination": 5.3, "bond_A": 2.115, "bader_charge_e": 1.77, "mean_born_charge_e": 2.28, "shift_against_O_pm_per_MV_per_cm": 1.21}, "Hf": {"coordination": 6.7, "bond_A": 2.13, "bader_charge_e": 2.73, "mean_born_charge_e": 5.17, "shift_against_O_pm_per_MV_per_cm": 0.76}, "O": {"coordination": 3.5, "bond_A": 2.132, "bader_charge_e": -1.38, "mean_born_charge_e": -2.57}}, "largest_shear_stress_that_the_held_shape_leaves_GPa": 1.5, "anions'_mean_tetragonal_shift_along_a_b_c_A": [0.12, 0.05, 0.01], "vacancies'_and_guest_anions'_sites": [{"what": "anion vacancy", "bonded_sites": ["Hf", "Hf", "Hf", "Mg"], "nearest_dopant_A": 2.2, "nearest_vacancy_A": 3.6}, {"what": "anion vacancy", "bonded_sites": ["Hf", "Hf", "Hf", "Mg"], "nearest_dopant_A": 2.2, "nearest_vacancy_A": 3.6}, {"what": "anion vacancy", "bonded_sites": ["Hf", "Hf", "Hf", "Hf"], "nearest_dopant_A": 4.2, "nearest_vacancy_A": 5.7}], "effective_polar_frequency_per_cm": 268, "ions'_part_of_the_permittivity_33": {"linear": 19.9, "between fields of ±1 MV/cm": 19.9}}}, "monoclinic (P2₁/c)": {"mean_static_permittivity": {"r²SCAN+rVV10": 16.2, "r²SCAN": 16.5, "PBEsol": 17.1, "LDA": 16.3, "HSE06": 16.0}, "static_permittivity's_principal_values": {"r²SCAN+rVV10": [14.2, 16.8, 17.5], "r²SCAN": [14.5, 17.2, 17.9], "PBEsol": [14.9, 17.8, 18.5], "LDA": [14.2, 16.9, 17.7], "HSE06": [14.1, 16.6, 17.2]}, "mean_optical_permittivity": {"r²SCAN+rVV10": 4.37, "r²SCAN": 4.35, "PBEsol": 4.72, "LDA": 4.75, "HSE06": 4.09}, "Hill_bulk_and_shear_moduli_GPa": {"r²SCAN+rVV10": [201, 93]}, "gap_eV": {"r²SCAN+rVV10": 4.21, "r²SCAN": 4.25, "PBEsol": 3.71, "LDA": 3.68, "HSE06": 5.34}, "lattice_constants_A": {"r²SCAN+rVV10": [5.268, 5.111, 5.124], "r²SCAN": [5.285, 5.126, 5.135], "PBEsol": [5.269, 5.112, 5.129], "LDA": [5.22, 5.067, 5.088], "HSE06": [5.285, 5.135, 5.135]}, "what_explains_them_in_r²SCAN+rVV10": {"angles_deg": [90.0, 90.0, 99.2], "volume_per_cation_site_A3": 34.04, "density_g_per_cm3": 9.488, "by_element": {"Mg": {"coordination": 5.7, "bond_A": 2.107, "bader_charge_e": 1.77, "mean_born_charge_e": 2.23, "shift_against_O_pm_per_MV_per_cm": 0.56}, "Hf": {"coordination": 6.5, "bond_A": 2.115, "bader_charge_e": 2.71, "mean_born_charge_e": 5.01, "shift_against_O_pm_per_MV_per_cm": 0.49}, "O": {"coordination": 3.4, "bond_A": 2.116, "bader_charge_e": -1.38, "mean_born_charge_e": -2.49}}, "largest_shear_stress_that_the_held_shape_leaves_GPa": 0.6, "vacancies'_and_guest_anions'_sites": [{"what": "anion vacancy", "bonded_sites": ["Hf", "Hf", "Mg"], "nearest_dopant_A": 2.0, "nearest_vacancy_A": 6.1}, {"what": "anion vacancy", "bonded_sites": ["Hf", "Hf", "Mg"], "nearest_dopant_A": 2.0, "nearest_vacancy_A": 3.9}, {"what": "anion vacancy", "bonded_sites": ["Hf", "Hf", "Mg"], "nearest_dopant_A": 2.1, "nearest_vacancy_A": 3.9}], "effective_polar_frequency_per_cm": 345, "ions'_part_of_the_permittivity_33": {"linear": 12.3, "between fields of ±1 MV/cm": 12.4}}}}, "changes": {"from": "HfO2, stress-free", "the polar phase's mean static permittivity": {"r²SCAN+rVV10": 1.1, "r²SCAN": 0.6, "PBEsol": 1.2, "LDA": 3.8, "HSE06": 0.9, "methods_agree_on_the_sign": "yes"}, "the polar phase's e33, in C/m²": {"r²SCAN+rVV10": 0.49, "r²SCAN": 0.47, "PBEsol": 0.44, "LDA": 0.24, "HSE06": 0.59, "methods_agree_on_the_sign": "yes"}, "the polar phase's d33 with its plane clamped, in pm/V": {"r²SCAN+rVV10": 1.26, "r²SCAN": 1.14, "PBEsol": 1.12, "LDA": 0.66, "HSE06": 1.44, "methods_agree_on_the_sign": "yes"}, "the tetragonal phase's mean static permittivity": {"r²SCAN+rVV10": -54.1, "r²SCAN": -94.1, "PBEsol": -58.1, "LDA": -30.6, "HSE06": -53.3, "methods_agree_on_the_sign": "yes"}, "the monoclinic phase's mean static permittivity": {"r²SCAN+rVV10": -1.1, "r²SCAN": -1.1, "PBEsol": -1.1, "LDA": -1.2, "HSE06": -1.0, "methods_agree_on_the_sign": "yes"}}, "r²SCAN+rVV10_structure_of_the_polar_phase": {"cell_A": [[10.373, 0.0, 0.0], [0.0, 10.041, 0.0], [0.0, 0.0, 10.1]], "fractional_positions": {"Mg": "0.9807 0.0022 0.9864; 0.7666 0.4879 0.7584; 0.4694 0.4910 0.4835", "Hf": "0.9845 0.9918 0.5066; 0.0116 0.7590 0.7630; 0.0171 0.7606 0.2533; 0.9793 0.4891 0.9986; 0.9974 0.4839 0.4943; 0.0131 0.2621 0.7495; 0.0196 0.2510 0.2414; 0.7660 0.9883 0.7529; 0.7736 0.9941 0.2448; 0.7501 0.7643 0.0134; 0.7293 0.7738 0.4977; 0.7644 0.4916 0.2591; 0.7360 0.2561 0.0011; 0.7465 0.2479 0.4834; 0.4881 0.9886 0.9985; 0.4812 0.0027 0.5012; 0.5034 0.7542 0.7368; 0.5157 0.7566 0.2482; 0.4870 0.4896 0.0036; 0.5073 0.2529 0.7570; 0.5146 0.2644 0.2547; 0.2579 0.9890 0.7588; 0.2664 0.9901 0.2487; 0.2318 0.7589 0.0027; 0.2311 0.7583 0.5055; 0.2747 0.4923 0.7512; 0.2668 0.4922 0.2471; 0.2298 0.2549 0.0012; 0.2391 0.2607 0.4993", "O": "0.8645 0.8616 0.8789; 0.8767 0.8429 0.6272; 0.8684 0.8611 0.3788; 0.8837 0.8536 0.1322; 0.9008 0.6069 0.8378; 0.9181 0.6020 0.3507; 0.8200 0.5937 0.0897; 0.8712 0.3467 0.8753; 0.8635 0.3837 0.6167; 0.8747 0.3553 0.3692; 0.8822 0.3589 0.1260; 0.9315 0.0895 0.7979; 0.8102 0.0797 0.5677; 0.9312 0.0947 0.3302; 0.8202 0.0954 0.0743; 0.6185 0.8568 0.8691; 0.6213 0.8998 0.6202; 0.6172 0.8971 0.3750; 0.6375 0.8972 0.1222; 0.6510 0.6378 0.6381; 0.6751 0.6573 0.3389; 0.5778 0.6567 0.0707; 0.6174 0.3959 0.8604; 0.6226 0.3941 0.3965; 0.6333 0.3946 0.1297; 0.6745 0.1459 0.8315; 0.5742 0.1796 0.5748; 0.6839 0.1616 0.3147; 0.5635 0.1609 0.0716; 0.3648 0.8528 0.8743; 0.3795 0.8645 0.6251; 0.3665 0.8568 0.3784; 0.3897 0.8551 0.1238; 0.4416 0.5926 0.8308; 0.3418 0.6127 0.5885; 0.4297 0.5935 0.3126; 0.3203 0.5895 0.0693; 0.3671 0.3550 0.8774; 0.3931 0.3619 0.6277; 0.3650 0.3566 0.3722; 0.3828 0.3528 0.1252; 0.4307 0.0847 0.8215; 0.3171 0.0954 0.5761; 0.4358 0.0934 0.3232; 0.3194 0.0846 0.0669; 0.1166 0.8946 0.8820; 0.1283 0.8948 0.6300; 0.1157 0.8950 0.3812; 0.1426 0.8801 0.1379; 0.1771 0.6558 0.8247; 0.0598 0.6538 0.5827; 0.1761 0.6507 0.3373; 0.0677 0.6525 0.0801; 0.1166 0.3992 0.8726; 0.1407 0.3976 0.6234; 0.1189 0.3912 0.3707; 0.1334 0.3940 0.1228; 0.1804 0.1644 0.8173; 0.0593 0.1712 0.5634; 0.1862 0.1577 0.3216; 0.0713 0.1561 0.0718"}}, "notes_on_the_results": {"doubts": ["The polar phase's softest strain has a modulus of 56 GPa in r²SCAN+rVV10, 58 GPa in r²SCAN, 52 GPa in PBEsol, 21 GPa in LDA and 56 GPa in HSE06, so the constants d that involve it are uncertain.", "The methods disagree widely on the polar phase's e33, in C/m²: from -1.23 to -0.71.", "In every method the tetragonal cell has distorted with the cell's own period, and only 28 to 33% of the Hf and Zr that could have eight bonds keep them. That can halve its permittivity."]}, "run_times": ["one phase's search with PET-MAD, and its r²SCAN+rVV10 relaxations in our DFT code, 3 runs (93 atoms): 1,365 to 2,721 s each on 4 vCPUs (AMD EPYC).", "one phase's search with PET-MAD, and its r²SCAN+rVV10 relaxations in our DFT code, 3 runs (93 atoms): 2,642 to 4,921 s each on 8 vCPUs (AMD EPYC).", "r²SCAN+rVV10 relaxations and responses to fields and strains, for 3 phases, in our DFT code (93 atoms): 7,109 s on 16 vCPUs (Intel Xeon).", "the phases relaxed again in r²SCAN, in our DFT code, with steps from PET-MAD (93 atoms): 140 s on 8 vCPUs (AMD EPYC).", "r²SCAN relaxations and responses to fields and strains, for 3 phases, in our DFT code (93 atoms): 1,559 s on 16 vCPUs (AMD EPYC).", "the phases relaxed again in PBEsol, in our DFT code, with steps from PET-MAD (93 atoms): 121 s on 8 vCPUs (AMD EPYC).", "PBEsol relaxations and responses to fields and strains, for 3 phases, in our DFT code (93 atoms): 1,261 s on 16 vCPUs (AMD EPYC).", "the phases relaxed again in LDA, in our DFT code, with steps from PET-MAD (93 atoms): 140 s on 8 vCPUs (AMD EPYC).", "LDA relaxations and responses to fields and strains, for 3 phases, in our DFT code (93 atoms): 1,320 s on 16 vCPUs (AMD EPYC).", "HSE06 relaxations and responses to fields and strains, for 3 phases, in our DFT code (93 atoms): 458 s on one H200."]}